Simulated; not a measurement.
{"formula": "TaCoNiZn", "space_group": "F-43m", "property": "magnetocrystalline anisotropy and orbital moments", "method": {"name": "r²SCAN with spin–orbit coupling, by second variation with a local stand-in for r²SCAN's exchange–correlation kernel in the spins' response", "program": "dft", "known_error": "We haven't tested its orbital moments against measurements."}, "notes": ["Orbital moments are means over a site's atoms, within atomic spheres, in second variation, and positive where parallel to the atom's spin.", "The finest k-mesh has 729 points, with 42 empty bands and a smearing of 0.1 eV.", "The remaining notes are on the crystal's structure and ground state.", "r²SCAN puts the magnetic metals Cr, Fe and Co too low in energy beside many of their compounds, so one that has been made can seem unstable, most of all where that element is among its competing phases.", "r²SCAN can give a metal moments that are too large, or that the real one lacks, and can choose the wrong order."], "caution": "The crystal's structure or ground state is in some doubt; see the notes after the results.", "values": {"anisotropy_constant_MJ_per_m3": null, "spin_magnetisation_T": 0.44, "orbital_moments_μB": {"spins along a": {"Ta": -0.01, "Co": 0.062, "Ni": 0.043}}}, "structure": {"cell": {"a": 5.916}, "sites": [["Ta", "4a", 0, 0, 0], ["Co", "4c", 0.25, 0.25, 0.25], ["Ni", "4d", 0.75, 0.75, 0.75], ["Zn", "4b", 0.5, 0.5, 0.5]], "relaxed_in": "r²SCAN", "starting_structure": "a calculated one from the Alexandria database"}, "ground_state": {"method": "r²SCAN", "program": "dft", "energy_above_hull_meV_per_atom": 11, "magnetic_order": "ferromagnetic"}, "notes_on_the_results": {"notes": ["Spin–orbit coupling is added to the collinear state by second variation. In r²SCAN the spin moments within atomic spheres are Co 1.43, Ni 0.58 μB.", "The crystal and its order are cubic, so to second order in the coupling no direction is favoured. The fourth-order constant that is left isn't calculated. In a metal it is usually some hundredths of a MJ/m³, but can be much more where an atom has a large orbital moment.", "The remaining notes are on the crystal's structure and ground state.", "The crystal's relaxation moved far from the starting structure.", "The crystal's relaxation began in space group I-4m2 with 4 atoms in the primitive cell, and ended within 0.03 Å of the higher symmetry of space group F-43m."]}, "run_times": {"this_property": ["r²SCAN single point with force-theorem magnetic anisotropy (4 atoms, 9×9×9 k-mesh, spin-polarised): 30 s on 4 vCPUs (AMD EPYC)."]}}